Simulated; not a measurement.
{"formula": "V6IrPt", "space_group": "Pm-3", "property": "Mössbauer parameters", "of": {"nucleus": "193Ir"}, "method": {"name": "r²SCAN", "program": "dft", "known_error": "In our tests its isomer shifts missed 7 measured ones by 0.12 mm/s on average, of a range of 2.5, but none was in an alloy."}, "notes": ["The parameters are for atoms at rest. They are calculated with harder PAW data than usual. Velocities are for the γ ray of 73 keV.", "The isomer shift is against Ir metal, from the density at the nucleus by a straight line that is fitted to the measured shifts of 7 sites. So few sites make the known error itself unsure, and five of them are complex ions, which we calculated in salts of our own choice.", "The values leave out spin–orbit coupling."], "structure": {"cell": {"a": 4.769}, "sites": [["V", "6f", 0.2482, 0, 0.5], ["Ir", "1a", 0, 0, 0], ["Pt", "1b", 0.5, 0.5, 0.5]], "relaxed_in": "r²SCAN", "starting_structure": "a calculated one from the Open Quantum Materials Database"}, "values": {"sites": {"Ir": {"isomer_shift_mm_per_s": 2.38, "quadrupole_splitting_mm_per_s": 0}}}, "ground_state": {"method": "r²SCAN", "program": "dft", "energy_above_hull_meV_per_atom": 4, "magnetic_order": "none"}, "notes_on_the_results": {"notes": ["By Löwdin's projections, Ir's d orbitals hold 7.87 electrons. These counts move charge from anions to cations, so they compare only between sites with like neighbours, and to about 0.03 electron."]}, "run_times": {"this_property": ["r²SCAN single point with electric field gradients (8 atoms, 3,456 k-points, 800 eV cutoff): 20 s on 16 vCPUs (AMD EPYC).", "r²SCAN single point with electric field gradients (8 atoms, 2,000 k-points, 800 eV cutoff): 46 s on 4 vCPUs (AMD EPYC).", "r²SCAN single point (8 atoms, 864 k-points): 14 s on 4 vCPUs (AMD EPYC).", "Together these used 9.3 vCPU-minutes."]}}